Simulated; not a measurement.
{"formula": "C6H8N2O2", "space_group": "P2_1/c", "property": "spin–orbit splittings at the band edges", "method": {"name": "r²SCAN with spin–orbit coupling", "program": "dft", "known_error": "In our tests on 11 semiconductors with no atom heavier than tellurium, r²SCAN's split-off energies were typically 5% under the measured ones (in Carrier and Wei, arXiv:cond-mat/0403409), while its gaps are usually too narrow, and its spin splittings have had only one test against measurement (Sakano et al., arXiv:1205.3005)."}, "notes": ["The bands, and so the gap, were made self-consistent with spin–orbit coupling, with no atom moved.", "The crystal has an inversion, which with time reversal keeps every level twofold, so no band's spins are split.", "Coordinates of k are in the reciprocal axes of the conventional cell.", "The remaining notes are on the crystal's structure and ground state.", "In a crystal of molecules, the gap in r²SCAN+rVV10 was typically 35 to 45% narrower than by G₀W₀ in our tests."], "caution": "The crystal's structure or ground state is in some doubt; see the notes after the results.", "structure": {"cell": {"a": 3.888, "b": 8.848, "c": 8.866, "beta": 101.55}, "sites": [["C", "4e", 0.0715, 0.1523, 0.0071], ["C", "4e", 0.1512, 0.1845, 0.521], ["C", "4e", 0.1836, 0.5924, 0.607], ["H", "4e", 0.0151, 0.6234, 0.0725], ["H", "4e", 0.1099, 0.142, 0.6319], ["H", "4e", 0.3402, 0.6637, 0.694], ["H", "4e", 0.4258, 0.1627, 0.5173], ["O", "4e", 0.4962, 0.6099, 0.2777], ["N", "4e", 0.2592, 0.0575, 0.1154]], "relaxed_in": "r²SCAN+rVV10", "starting_structure": "a measured one from the Crystallography Open Database"}, "values": {"r²SCAN_gap_without_the_coupling_eV": 2.36, "r²SCAN_gap_with_the_coupling_eV": 2.36, "valence_top_at": "zone-boundary point k = (0.5, 0, 0)", "conduction_bottom_at": "near k = (0.25, 0, −0.37)", "valence_spin_splitting_meV": 0, "valence_spin_splitting_coefficient_α_eV_Å": 0, "conduction_spin_splitting_meV": 0, "conduction_spin_splitting_coefficient_α_eV_Å": 0}, "ground_state": {"method": "r²SCAN+rVV10", "program": "dft", "energy_above_hull_meV_per_atom": 370, "magnetic_order": "none"}, "notes_on_the_results": {"notes": ["Without the coupling, neither edge is a threefold level that lies clear of the other bands, so no split-off energy is given.", "The remaining notes are on the crystal's structure and ground state.", "Another structure of this formula, a measured one (COD 7052009) in space group P-1, made of separate C₆H₈O₂N₂ molecules whose atoms are bonded differently, lies 255 meV per atom below the crystal."]}, "run_times": {"this_property": ["r²SCAN single point (36 atoms, 45 k-points): 11 s on 4 vCPUs (AMD EPYC).", "r²SCAN single point (36 atoms, 144 k-points): 11 s on 16 vCPUs (AMD EPYC).", "r²SCAN single point with band energies, 3 runs (36 atoms, 45 k-points): from 4 s (bands at 20 k-points) to 13 s (bands at 77 k-points) on 16 vCPUs (AMD EPYC), summing to 26 s.", "r²SCAN+SOC single point with band energies (36 atoms, 45 k-points, with a search for the band edges over many further k-points): 16 s on 16 vCPUs (AMD EPYC).", "Together these used 15 vCPU-minutes."]}}